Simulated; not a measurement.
{"formula": "Rb3Cu2Cl7", "space_group": "Ccce", "property": "magnetic ordering temperature, exchange couplings and magnons", "method": {"name": "r²SCAN+U+rVV10 (U = 3 eV on Cu) fit to collinear orders' energies, with a classical Monte Carlo", "program": "The DFT code and UppASD 6.0.2", "known_error": "Our tests had too few crystals with such spins to give its error."}, "notes": ["The couplings are from the energies of collinear orders, with the relaxed crystal held. 14 runs were made, in cells of up to 48 atoms. The k-meshes have 12 to 24 points.", "Without a U, this fit gave KCuF₃ five times its measured temperature, so with spins on Cu its temperatures may be far too high.", "The Curie–Weiss temperature is much rougher than an ordering temperature, and can have the wrong sign where couplings compete.", "A coupling's neighbours are the number of such pairs that an atom of its first site has, on average.", "With the same couplings, quantum spins S would have mean-field and Curie–Weiss temperatures (S + 1)/S times as large as these classical ones.", "With a U the couplings and magnons may still be too strong. Classical spins order too low, which can hide that in the temperature.", "The remaining notes are on the crystal's structure and ground state.", "In our tests on five chlorides and bromides, the gap in r²SCAN with a U was up to 1.5 eV too narrow.", "r²SCAN+U+rVV10 can choose the wrong magnetic order, or give one to a crystal that really has none."], "caution": "Some of these results are doubtful; see the notes after them.", "values": {"neel_temperature_K": 46, "mean_field_temperature_K": 308, "curie_weiss_temperature_K": -276, "model_keeps_the_order": true, "magnon_bandwidth_meV": 127, "fastest_magnon_speed_km_per_s": 39, "mean_spins_with_what_they_induce_μB": {"Cu": 1.0}, "chief_couplings": [{"pair": "Cu–Cu", "distance_Å": 4.79, "neighbours": 1, "spins": "opposed", "J_meV": -65.1}, {"pair": "Cu–Cu", "distance_Å": 5.01, "neighbours": 4, "spins": "parallel", "J_meV": 1.0}, {"pair": "Cu–Cu", "distance_Å": 6.93, "neighbours": 2, "spins": "opposed", "J_meV": -5.3}, {"pair": "Cu–Cu", "distance_Å": 6.93, "neighbours": 2, "spins": "opposed", "J_meV": 0.1}, {"pair": "Cu–Cu", "distance_Å": 7.08, "neighbours": 2, "spins": "parallel", "J_meV": -0.39}, {"pair": "Cu–Cu", "distance_Å": 7.08, "neighbours": 2, "spins": "parallel", "J_meV": 0.34}]}, "structure": {"origin_choice": 2, "cell": {"a": 7.083, "b": 24.897, "c": 7.083}, "sites": [["Rb", "4a", 0, 0.25, 0.25], ["Rb", "8f", 0, 0.0705, 0.25], ["Cu", "8f", 0, 0.6539, 0.25], ["Cl", "4b", 0, 0.25, 0.75], ["Cl", "8f", 0, 0.56, 0.25], ["Cl", "16i", 0.2243, 0.1569, 0.5257]], "relaxed_in": "r²SCAN+U+rVV10 (U = 3 eV on Cu)", "starting_structure": "a measured one from the Crystallography Open Database"}, "ground_state": {"method": "r²SCAN+U+rVV10", "program": "dft", "energy_above_hull_meV_per_atom": 0, "magnetic_order": "antiferromagnetic"}, "notes_on_the_results": {"notes": ["They are fitted to E = −Σ J e·e over pairs of unit vectors, so a positive J favours parallel spins. There are 7 couplings, out to 8.4 Å, which take in those of longer bonds. Of the couplings, 1 is too small to tell from none, and taken as none. The fit misses the energies by 0.12 meV per spin, where those energies span 76 meV per spin.", "All of one atom's couplings add up to: Cu +79.6 meV. In such a sum each counts as positive where it favours this order. In the model, parallel spins lie 76 meV per spin above this order, with the structure held.", "In the model this order is stable against every small turn, so no spiral, canting or other order lies lower.", "In one direction its order has next to no stiffness, since its layers or chains are hardly coupled or since couplings cancel, and a lone layer or chain of such spins never quite orders. So the Monte Carlo's figure is only an estimate: the temperature at which the order spreads across the finite sample that was simulated, or across one of its layers. Whether and where the real crystal orders would depend on its anisotropy and on quantum fluctuations, which are left out.", "The magnons are from linear spin-wave theory without anisotropy. The long waves' speed in the slowest direction couldn't be settled."]}, "run_times": {"this_property": ["r²SCAN+U+rVV10 single point, 14 runs (spin-polarised): from 14 s (24 atoms, 24 k-points) to 38 s (48 atoms, 12 k-points) on 16 vCPUs (AMD EPYC), summing to 6.2 min.", "UppASD, classical Heisenberg Monte Carlo temperature scan with the model's ground state and spin waves (4 spins and 26 couplings per cell, supercells of some thousands of spins): 41 s on 16 vCPUs (Intel Xeon).", "Together these used 1.8 vCPU-hours."]}}